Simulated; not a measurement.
{"formula": "Y3Rh9B2As", "space_group": "P-3m1", "property": "electric field gradients and quadrupole couplings", "method": {"name": "r²SCAN", "program": "dft", "known_error": "In our tests on 74 crystals, 83 quadrupole couplings of various elements lay typically 10% from the measured ones, and within 25% four times in five, though small ones can be far off."}, "notes": ["The gradients are for atoms at rest. Vzz is the tensor's principal value of largest size. A coupling is the size of eQVzz/h, for the isotope's tabulated quadrupole moment Q (Stone, IAEA, INDC(NDS)-0833, 2021). A site's number counts its element's sites in the structure's order."], "caution": "Some of these results are doubtful; see the notes after them.", "structure": {"cell": {"a": 6.061, "c": 7.442}, "sites": [["Y", "1a", 0, 0, 0], ["Y", "2d", "1/3", "2/3", 0.3309], ["Rh", "3e", 0.5, 0, 0], ["Rh", "6i", 0.1776, 0.8224, 0.6826], ["B", "2d", "1/3", "2/3", 0.8553], ["As", "1b", 0, 0, 0.5]], "relaxed_in": "r²SCAN", "starting_structure": "a calculated one from the Alexandria database"}, "values": {"sites": {"Y1": {"Vzz_1e21_V_per_m2": null}, "Y2": {"Vzz_1e21_V_per_m2": null}, "Rh1": {"Vzz_1e21_V_per_m2": -2.11, "asymmetry": 0.07}, "Rh2": {"Vzz_1e21_V_per_m2": -0.61, "asymmetry": 0.1}, "B": {"Vzz_1e21_V_per_m2": 0.0}, "As": {"Vzz_1e21_V_per_m2": -0.6, "asymmetry": 0.0, "Vzz_axis": "along c", "isotope": "75As", "quadrupole_coupling_size_MHz": 4.52, "highest_NQR_line_MHz": 2.26}}}, "ground_state": {"method": "r²SCAN", "program": "dft", "energy_above_hull_meV_per_atom": 84, "magnetic_order": "none"}, "notes_on_the_results": {"notes": ["In 10²¹ V/m², Vzz comes out as −0.02 (asymmetry 0.00) at Y1 and +0.16 (asymmetry 0.00) at Y2. That isn't given as a value, since it changes much with the k-points.", "By Löwdin's projections, As's p orbital along the axis of Vzz holds 1.16 electrons, and the two across it 1.16 each on average. These counts move charge from anions to cations, so they compare only between sites with like neighbours, and to about 0.03 electron. In our tests an imbalance of under 0.2 electron followed the gradient poorly.", "At B, Vzz is under 0.005 in size, and is counted as zero.", "At Rh1 and Rh2, a coarser mesh of k-points may change the gradient by up to a quarter, or by 0.04 × 10²¹ V/m² where it is small."]}, "run_times": {"this_property": ["r²SCAN single point with electric field gradients, 2 runs (15 atoms): 13 s (448 k-points) and 23 s (972 k-points) on 16 vCPUs (Intel Xeon).", "r²SCAN single point (15 atoms, 448 k-points): 17 s on 16 vCPUs (Intel Xeon).", "Together these used 14 vCPU-minutes."]}}